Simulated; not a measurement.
{"formula": "Li2NbO3", "space_group": "C2/m", "property": "infrared spectrum", "method": {"name": "r²SCAN, from the harmonic vibrations at Γ and the Born charges", "program": "dft", "known_error": "In our tests of r²SCAN on 200 measured infrared and Raman lines of 41 crystals, half of the frequencies were within 1.6% and nine in ten within 7%, soft ones worst, but no intensity was compared with a measurement."}, "notes": ["By symmetry, the optical modes are 7Ag + 8Bg, seen in Raman spectra alone; and 7Au + 11Bu, seen in infrared spectra alone.", "Only a few kinds of bond are examined in naming a mode's motion, so it may also stretch others.", "The lines are at their harmonic, transverse frequencies. Stability away from Γ wasn't calculated. Intensities are areas, averaged over directions and for a mole of the formula as it's written. A relative one has the largest as 100, and is null where symmetry forbids the line. Brackets give the direction of the field that is absorbed. Only the main shares of the kinetic energy are given."], "caution": "Some of these results are doubtful; see the notes after them.", "structure": {"cell": {"a": 5.215, "b": 8.829, "c": 5.223, "beta": 107.83}, "sites": [["Li", "2a", 0, 0, 0], ["Li", "2d", 0, 0.5, 0.5], ["Li", "4g", 0, 0.3435, 0], ["Nb", "4h", 0, 0.1494, 0.5], ["O", "4i", 0.2538, 0, 0.7631], ["O", "8j", 0.237, 0.1733, 0.2733]], "relaxed_in": "r²SCAN", "starting_structure": "a calculated one from the Open Quantum Materials Database"}, "values": {"infrared_active_lines": 18, "strongest_line_cm-1": 254, "its_intensity_km_per_mol": 540, "total_intensity_km_per_mol": 4857, "highest_polar_longitudinal_frequency_cm-1": 763, "lines": [{"frequency_cm-1": 121, "symmetry": "Bu (⊥ b)", "relative_intensity": 19, "raman_active": false, "kinetic_energy": "Li 89%", "motion": "stretches Li–O"}, {"frequency_cm-1": 162, "symmetry": "Bg", "relative_intensity": null, "raman_active": true, "kinetic_energy": "Nb 63%, Li 23%"}, {"frequency_cm-1": 168, "symmetry": "Bu (⊥ b)", "relative_intensity": 28, "raman_active": false, "kinetic_energy": "Li 92%", "motion": "stretches Li–O"}, {"frequency_cm-1": 216, "symmetry": "Au (∥ b)", "relative_intensity": 41, "raman_active": false, "kinetic_energy": "Li 89%", "motion": "stretches Li–O"}, {"frequency_cm-1": 227, "symmetry": "Bg", "relative_intensity": null, "raman_active": true, "kinetic_energy": "Li 68%, Nb 16%, O 16%", "motion": "stretches Li–O"}, {"frequency_cm-1": 241, "symmetry": "Ag", "relative_intensity": null, "raman_active": true, "kinetic_energy": "O 93%"}, {"frequency_cm-1": 254, "symmetry": "Bu (⊥ b)", "relative_intensity": 100, "raman_active": false, "kinetic_energy": "O 69%, Li 21%", "motion": "stretches Li–O"}, {"frequency_cm-1": 255, "symmetry": "Bu (⊥ b)", "relative_intensity": 91, "raman_active": false, "kinetic_energy": "Li 65%, O 31%", "motion": "stretches Li–O"}, {"frequency_cm-1": 266, "symmetry": "Bg", "relative_intensity": null, "raman_active": true, "kinetic_energy": "O 66%, Nb 29%"}, {"frequency_cm-1": 272, "symmetry": "Au (∥ b)", "relative_intensity": 31, "raman_active": false, "kinetic_energy": "Li 51%, O 29%, Nb 20%"}, {"frequency_cm-1": 279, "symmetry": "Bu (⊥ b)", "relative_intensity": 69, "raman_active": false, "kinetic_energy": "O 78%"}, {"frequency_cm-1": 293, "symmetry": "Bg", "relative_intensity": null, "raman_active": true, "kinetic_energy": "Nb 65%, Li 22%"}, {"frequency_cm-1": 298, "symmetry": "Au (∥ b)", "relative_intensity": 81, "raman_active": false, "kinetic_energy": "O 56%, Li 40%", "motion": "stretches Li–O"}, {"frequency_cm-1": 328, "symmetry": "Ag", "relative_intensity": null, "raman_active": true, "kinetic_energy": "Nb 51%, Li 26%, O 23%"}, {"frequency_cm-1": 366, "symmetry": "Au (∥ b)", "relative_intensity": 0, "raman_active": false, "kinetic_energy": "Li 72%, O 19%", "motion": "stretches Li–O"}, {"frequency_cm-1": 376, "symmetry": "Ag", "relative_intensity": null, "raman_active": true, "kinetic_energy": "O 69%, Nb 29%"}, {"frequency_cm-1": 377, "symmetry": "Bu (⊥ b)", "relative_intensity": 25, "raman_active": false, "kinetic_energy": "Li 84%", "motion": "stretches Li–O"}, {"frequency_cm-1": 389, "symmetry": "Bu (⊥ b)", "relative_intensity": 59, "raman_active": false, "kinetic_energy": "O 67%, Li 29%"}, {"frequency_cm-1": 392, "symmetry": "Bg", "relative_intensity": null, "raman_active": true, "kinetic_energy": "Li 70%, O 21%"}, {"frequency_cm-1": 408, "symmetry": "Ag", "relative_intensity": null, "raman_active": true, "kinetic_energy": "Li 66%, O 21%"}, {"frequency_cm-1": 412, "symmetry": "Au (∥ b)", "relative_intensity": 47, "raman_active": false, "kinetic_energy": "O 70%, Li 28%"}, {"frequency_cm-1": 421, "symmetry": "Bg", "relative_intensity": null, "raman_active": true, "kinetic_energy": "O 100%", "motion": "stretches Nb–O"}, {"frequency_cm-1": 453, "symmetry": "Bu (⊥ b)", "relative_intensity": 38, "raman_active": false, "kinetic_energy": "Li 86%", "motion": "stretches Li–O"}, {"frequency_cm-1": 468, "symmetry": "Bg", "relative_intensity": null, "raman_active": true, "kinetic_energy": "O 90%", "motion": "stretches Nb–O and Li–O"}, {"frequency_cm-1": 478, "symmetry": "Au (∥ b)", "relative_intensity": 1, "raman_active": false, "kinetic_energy": "O 88%", "motion": "stretches Nb–O"}, {"frequency_cm-1": 482, "symmetry": "Ag", "relative_intensity": null, "raman_active": true, "kinetic_energy": "O 100%", "motion": "stretches Nb–O"}, {"frequency_cm-1": 483, "symmetry": "Bu (⊥ b)", "relative_intensity": 81, "raman_active": false, "kinetic_energy": "Li 72%, O 26%"}, {"frequency_cm-1": 553, "symmetry": "Bu (⊥ b)", "relative_intensity": 99, "raman_active": false, "kinetic_energy": "O 67%, Li 20%", "motion": "stretches Nb–O"}, {"frequency_cm-1": 582, "symmetry": "Bg", "relative_intensity": null, "raman_active": true, "kinetic_energy": "O 81%", "motion": "stretches Nb–O"}, {"frequency_cm-1": 598, "symmetry": "Ag", "relative_intensity": null, "raman_active": true, "kinetic_energy": "O 95%", "motion": "stretches Nb–O"}, {"frequency_cm-1": 626, "symmetry": "Au (∥ b)", "relative_intensity": 55, "raman_active": false, "kinetic_energy": "O 100%", "motion": "stretches Nb–O"}, {"frequency_cm-1": 638, "symmetry": "Bu (⊥ b)", "relative_intensity": 33, "raman_active": false, "kinetic_energy": "O 67%, Nb 20%", "motion": "stretches Nb–O"}, {"frequency_cm-1": 685, "symmetry": "Ag", "relative_intensity": null, "raman_active": true, "kinetic_energy": "O 100%", "motion": "stretches Nb–O"}]}, "ground_state": {"method": "r²SCAN", "program": "dft", "energy_above_hull_meV_per_atom": 76, "magnetic_order": "none"}, "notes_on_the_results": {"notes": ["The second strongest line, at 553 cm⁻¹, is 99% as strong as the strongest, so a small error could make them change places.", "The Born charges, as means over directions and each element's atoms, are 1.19 for Li, 3.98 for Nb and −2.12 for O. A line's dipole needn't follow from the mean Born charges, since their principal values run from 0.52 to 1.60 for Li, from 2.79 to 5.77 for Nb and from −3.79 to −1.14 for O.", "The remaining notes are on the crystal's structure and ground state.", "At its size, the gap in r²SCAN is typically 20 to 40% too narrow, by our tests, and can be under half the real one."]}, "run_times": {"this_property": ["r²SCAN DFPT Γ-point phonons, permittivity and Born charges with their ground state (12 atoms, 216 k-points, further k-points of its own for the field's response): 41 s on 16 vCPUs (Intel Xeon)."]}}